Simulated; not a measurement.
{"material": "amorphous SiO₂/largely crystalline HfO₂ with an oxide layer of Sr, at 3.6×10¹⁴ cations/cm²", "family": "thinner and thicker dipole layers between amorphous silica and largely crystalline hafnia", "design": {"dopant": "Sr", "codopant": null, "share": 50, "cations": 4}, "added_cations_1e14_per_cm2": {"Sr": 3.63}, "method": "Learned potentials made this structure. NEP89 quenched the two films, and PET-MAD relaxed them, and then, with every mass set to 25 u, melted the middle of the stack at 5000 K, held it at 3200 K for 4.5 ps, cooled it to 1400 K in 9 ps and then to 100 K, and relaxed it. r²SCAN at 500 eV (PAW, Γ point, dipole correction) then relaxed it for up to 12 steps, towards 0.12 eV/Å. Atoms tagged 0 stayed where the potentials put them, and those tagged 2 moved as one body. The undoped stacks' and crystalline oxides' values were calculated beforehand in the DFT code, with the same PAW files. A threshold shift is the vacuum step of a blank, which is the same stack with a layer of HfO₂, less this stack's. The blank's layer has as many cations as this one. What HSE06 adds to the blank is taken from a blank with eight. No cell was tested for whether bonds still join the silica to the hafnia.", "check_against_measurements": "At this dose the method failed its check. With La, Al and Y, mean shifts from the blank were 0.165 V off, where predicting no shift gives 0.166, though the three came out in the measured order. From the stack with no layer, which wasn't the check's zero, they were 0.05 V off. The measured values were interpolated or scaled from other doses, and the other elements and quantities are unchecked at this one. Measured with Sr alone, in other stacks: the most negative of five caps of unknown dose (Kirsch et al., Applied Physics Letters, 2008), whose shifts were 0.25 to 0.6 V in size (Sivasubramani et al., VLSI Symposium 2007).", "limits": "There is no silicon channel, gate metal or fixed charge, and the layer was put at the interface by hand. The potentials have no explicit long-range electrostatics. PET-MAD's energies favour large dipoles more than r²SCAN's do, so it probably exaggerates differences between layers. The slab's free faces can set its gap. The melt's height is fixed by an assumed volume for each oxide, which the added thickness mostly repeats.", "note": "This is one small glass. Its step scatters from glass to glass by 0.6 to 1.2 V, depending on the layer, so only the mean of many is a prediction. A state's shares are as the DFT code divides it among the atoms, and another division would give other shares.", "zero_of_the_shifts": "The blank only adds HfO₂ to HfO₂, which should shift nothing, yet its vacuum step lies 0.21 ± 0.05 V from that of the stack with no layer, for an unknown cause. So the zero of these shifts is unsure by about that much, and those from the blank were mostly more negative than the measured ones.", "threshold_shift_of_all_cells_V": {"mean": -0.639, "standard_error": 0.076, "cells": 128, "mean_from_the_stack_with_no_layer": -0.425}, "r2SCAN": {"vacuum_step_hafnia_less_silica_eV": -0.833, "slab_gap_eV": 3.881, "highest_filled_state_shares": {"O": 0.95, "Si": 0.04, "Hf": 0.0, "Sr": 0.01}, "lowest_empty_state_shares": {"O": 0.44, "Si": 0.01, "Hf": 0.54, "Sr": 0.02}, "threshold_shift_V": -0.438, "largest_force_left_eV_per_angstrom": 0.09, "dopants": {"Sr": {"effective_coordination_number": 4.43, "oxygen_bond_angstrom": 2.486, "share_of_its_oxygens_on_Si": 0.88, "share_of_its_oxygens_on_Hf": 0.31}}, "Si_O_Si_bridges": 43, "oxygens_on_one_Si": 10, "O_O_bonds": 0}, "structure_from_the_learned_potentials": {"cell_angstrom": [10.5, 10.5, 28.0], "elements": "O O Si Si O O O O O Si O O O Si Si Si O O Si O Si O O Si O Si O Si O O O O O O O Si Si O Si O Si Si Si O O O Si Si O Si O O O O Si O O Si O O O O O O Si O O O O O Si O Hf O O O O Hf Hf Hf O O O O O Hf O Hf O Hf O O O O Hf Hf O O Hf O O O Hf Hf Hf O O O O Hf O O Hf O O Hf Hf O O O O O O O O Hf O Hf O O O O Hf O O O Hf Hf O Hf O O Hf O O Sr Sr Sr O O O Sr", "tags": "01011100010100111110101100111011011000000010000101000001101110110101001122121222111121212111222212121112122211222112112212211112111212212221121211111111", "positions_angstrom": [[4.548, 9.423, 6.386], [9.886, 3.509, 9.442], [1.286, 8.733, 8.995], [0.7, 2.608, 9.818], [3.124, 10.427, 15.12], [3.736, 0.213, 10.503], [8.358, 1.677, 8.556], [8.595, 7.397, 7.85], [8.01, 4.345, 7.661], [4.584, 6.574, 10.354], [7.079, 8.586, 5.896], [0.626, 1.66, 11.124], [4.397, 6.359, 8.773], [4.321, 5.8, 7.276], [6.796, 8.751, 14.14], [3.543, 9.018, 14.368], [8.753, 8.734, 10.153], [7.73, 5.56, 12.609], [7.389, 5.569, 10.982], [0.946, 1.65, 8.538], [9.294, 7.417, 9.341], [2.76, 8.645, 8.308], [5.948, 1.337, 9.818], [10.031, 1.318, 12.374], [8.089, 6.135, 5.67], [7.242, 4.876, 6.317], [7.294, 8.857, 12.572], [4.328, 1.583, 9.856], [5.157, 8.766, 14.22], [6.336, 0.711, 5.414], [3.962, 7.999, 10.804], [3.776, 5.362, 11.072], [6.229, 2.314, 7.454], [3.068, 9.475, 12.77], [4.056, 2.697, 11.035], [0.662, 1.818, 6.927], [0.393, 9.435, 6.32], [3.767, 2.085, 8.388], [6.037, 2.273, 5.856], [2.039, 2.406, 6.352], [8.977, 3.139, 8.125], [6.831, 1.205, 8.454], [3.123, 9.329, 11.144], [0.237, 0.528, 6.021], [6.647, 10.227, 7.833], [4.456, 2.57, 5.715], [3.451, 2.866, 6.971], [8.743, 9.146, 11.778], [1.895, 8.942, 5.878], [2.985, 3.963, 11.235], [9.952, 2.892, 6.842], [6.951, 3.549, 5.344], [3.434, 4.455, 7.253], [9.718, 8.455, 5.727], [8.378, 7.651, 6.262], [8.834, 0.32, 11.805], [1.862, 3.738, 10.047], [3.227, 8.516, 6.734], [9.91, 8.348, 12.46], [2.242, 3.85, 12.628], [0.357, 0.639, 13.553], [3.613, 6.975, 6.406], [7.058, 4.079, 10.601], [6.153, 6.6, 10.722], [6.135, 9.835, 6.336], [8.784, 6.144, 10.251], [0.512, 7.299, 9.172], [7.582, 4.439, 14.942], [0.296, 9.447, 7.933], [5.799, 5.492, 6.71], [8.106, 5.83, 14.218], [1.63, 9.289, 10.476], [1.542, 0.184, 21.126], [5.377, 8.938, 20.647], [3.715, 5.375, 16.952], [0.173, 0.188, 22.599], [1.264, 7.212, 18.864], [9.379, 1.934, 22.226], [1.541, 7.184, 21.125], [9.379, 8.932, 22.229], [6.416, 5.574, 17.075], [7.351, 7.262, 14.766], [4.037, 0.288, 18.703], [8.934, 5.598, 16.996], [5.422, 7.187, 22.605], [7.75, 7.204, 17.423], [8.234, 0.184, 22.654], [5.075, 5.446, 18.557], [2.654, 1.934, 20.842], [10.382, 5.466, 18.438], [4.0, 3.667, 18.874], [3.858, 2.075, 16.91], [0.174, 7.187, 22.599], [8.233, 3.685, 22.653], [4.126, 8.933, 22.23], [6.79, 7.184, 21.131], [9.679, 6.07, 14.276], [0.126, 5.44, 20.642], [2.671, 0.223, 17.174], [7.902, 1.934, 20.843], [8.984, 8.788, 16.861], [9.291, 0.39, 18.128], [7.641, 3.955, 16.975], [1.541, 3.684, 21.125], [5.064, 8.937, 18.586], [8.233, 7.183, 22.656], [5.422, 0.186, 22.604], [7.902, 5.435, 20.842], [9.388, 2.77, 12.66], [5.288, 1.965, 18.445], [7.904, 8.934, 20.843], [5.422, 3.686, 22.605], [4.126, 5.434, 22.231], [1.253, 5.4, 16.997], [1.261, 3.714, 19.01], [4.126, 1.933, 22.232], [7.611, 10.454, 16.984], [6.499, 7.191, 19.055], [0.127, 8.938, 20.642], [5.376, 5.439, 20.648], [3.956, 7.147, 18.754], [0.173, 3.686, 22.597], [2.981, 3.685, 22.653], [3.7, 8.923, 17.112], [1.329, 1.978, 16.987], [0.04, 1.916, 18.528], [6.544, 3.706, 18.878], [6.791, 0.183, 21.131], [6.551, 0.186, 18.888], [9.243, 7.233, 18.84], [6.865, 1.946, 16.898], [2.982, 0.184, 22.654], [2.584, 7.179, 17.151], [0.126, 1.939, 20.64], [2.655, 8.934, 20.839], [1.283, 0.159, 18.961], [9.378, 5.434, 22.227], [6.79, 3.685, 21.131], [5.375, 1.94, 20.647], [2.602, 3.707, 17.434], [9.304, 3.458, 18.132], [2.98, 7.184, 22.652], [10.402, 8.957, 18.436], [2.654, 5.434, 20.841], [1.202, 8.993, 16.93], [10.45, 5.004, 12.311], [0.069, 8.495, 14.668], [2.487, 1.508, 13.383], [7.419, 10.018, 14.961], [6.41, 8.826, 17.096], [2.686, 7.775, 14.957], [7.098, 2.7, 12.434]]}, "structure_after_r2SCAN": {"cell_angstrom": [10.5, 10.5, 28.0], "elements": "O O Si Si O O O O O Si O O O Si Si Si O O Si O Si O O Si O Si O Si O O O O O O O Si Si O Si O Si Si Si O O O Si Si O Si O O O O Si O O Si O O O O O O Si O O O O O Si O Hf O O O O Hf Hf Hf O O O O O Hf O Hf O Hf O O O O Hf Hf O O Hf O O O Hf Hf Hf O O O O Hf O O Hf O O Hf Hf O O O O O O O O Hf O Hf O O O O Hf O O O Hf Hf O Hf O O Hf O O Sr Sr Sr O O O Sr", "tags": "01011100010100111110101100111011011000000010000101000001101110110101001122121222111121212111222212121112122211222112112212211112111212212221121211111111", "positions_angstrom": [[4.548, 9.423, 6.386], [9.909, 3.531, 9.424], [1.286, 8.733, 8.995], [0.75, 2.666, 9.78], [3.429, 10.712, 14.84], [3.781, 0.182, 10.307], [8.358, 1.677, 8.556], [8.595, 7.397, 7.85], [8.01, 4.345, 7.661], [4.629, 6.614, 10.327], [7.079, 8.586, 5.896], [0.727, 1.785, 11.134], [4.397, 6.359, 8.773], [4.321, 5.8, 7.276], [6.987, 9.004, 13.906], [3.769, 9.261, 14.153], [8.779, 8.808, 9.987], [7.797, 5.833, 12.496], [7.415, 5.661, 10.909], [0.946, 1.65, 8.538], [9.32, 7.445, 9.296], [2.76, 8.645, 8.308], [5.966, 1.385, 9.809], [10.037, 1.401, 12.29], [8.089, 6.135, 5.67], [7.242, 4.876, 6.317], [7.394, 8.976, 12.333], [4.356, 1.603, 9.833], [5.359, 8.958, 13.992], [6.336, 0.711, 5.414], [3.951, 8.001, 10.792], [3.905, 5.361, 11.056], [6.229, 2.314, 7.454], [3.142, 9.652, 12.629], [4.001, 2.672, 11.032], [0.662, 1.818, 6.927], [0.393, 9.435, 6.32], [3.767, 2.085, 8.388], [6.037, 2.273, 5.856], [2.039, 2.406, 6.352], [8.977, 3.139, 8.125], [6.831, 1.205, 8.454], [3.157, 9.379, 11.034], [0.237, 0.528, 6.021], [6.647, 10.227, 7.833], [4.456, 2.57, 5.715], [3.451, 2.866, 6.971], [8.838, 9.268, 11.574], [1.895, 8.942, 5.878], [3.028, 4.016, 11.18], [9.952, 2.892, 6.842], [6.951, 3.549, 5.344], [3.434, 4.455, 7.253], [9.718, 8.455, 5.727], [8.378, 7.651, 6.262], [8.942, 0.421, 11.575], [1.9, 3.824, 9.981], [3.227, 8.516, 6.734], [10.009, 8.46, 12.228], [2.262, 4.003, 12.567], [0.316, 0.676, 13.484], [3.613, 6.975, 6.406], [7.062, 4.146, 10.694], [6.205, 6.703, 10.606], [6.135, 9.835, 6.336], [8.816, 6.162, 10.167], [0.512, 7.299, 9.172], [7.821, 4.692, 14.694], [0.296, 9.447, 7.933], [5.799, 5.492, 6.71], [8.334, 6.117, 14.019], [1.633, 9.326, 10.451], [1.87, 0.543, 20.727], [5.705, 9.297, 20.248], [4.027, 5.718, 16.574], [0.502, 0.546, 22.2], [1.571, 7.563, 18.494], [9.707, 2.292, 21.827], [1.87, 7.543, 20.726], [9.707, 9.291, 21.83], [6.732, 5.905, 16.734], [7.628, 7.562, 14.601], [4.367, 0.634, 18.348], [9.233, 5.927, 16.639], [5.75, 7.546, 22.206], [8.054, 7.552, 17.038], [8.562, 0.542, 22.255], [5.376, 5.793, 18.18], [2.982, 2.293, 20.443], [10.699, 5.82, 18.059], [4.323, 4.0, 18.469], [4.175, 2.403, 16.519], [0.503, 7.545, 22.2], [8.562, 4.043, 22.254], [4.455, 9.291, 21.831], [7.119, 7.543, 20.732], [9.907, 6.29, 13.999], [0.455, 5.798, 20.242], [2.977, 0.546, 16.864], [8.23, 2.293, 20.444], [9.281, 9.154, 16.472], [9.615, 0.761, 17.731], [7.96, 4.272, 16.717], [1.87, 4.043, 20.726], [5.388, 9.267, 18.209], [8.562, 7.542, 22.256], [5.751, 0.544, 22.204], [8.231, 5.794, 20.443], [9.437, 2.856, 12.627], [5.593, 2.299, 18.055], [8.233, 9.292, 20.444], [5.751, 4.044, 22.206], [4.454, 5.792, 21.832], [1.552, 5.751, 16.616], [1.605, 4.048, 18.6], [4.455, 2.291, 21.833], [7.92, 10.804, 16.603], [6.813, 7.554, 18.665], [0.456, 9.297, 20.243], [5.704, 5.797, 20.248], [4.272, 7.479, 18.399], [0.502, 4.044, 22.198], [3.31, 4.044, 22.254], [3.999, 9.252, 16.777], [1.635, 2.316, 16.544], [0.377, 2.269, 18.13], [6.862, 4.037, 18.518], [7.12, 0.542, 20.732], [6.882, 0.536, 18.483], [9.564, 7.596, 18.436], [7.17, 2.294, 16.503], [3.31, 0.542, 22.254], [2.884, 7.494, 16.821], [0.455, 2.298, 20.241], [2.984, 9.293, 20.44], [1.606, 0.536, 18.576], [9.706, 5.792, 21.828], [7.118, 4.043, 20.732], [5.704, 2.298, 20.248], [2.932, 4.048, 17.024], [9.635, 3.814, 17.818], [3.309, 7.542, 22.253], [10.695, 9.326, 18.054], [2.982, 5.793, 20.442], [1.501, 9.362, 16.58], [10.53, 5.098, 12.067], [0.341, 8.721, 14.355], [2.388, 1.714, 13.336], [7.596, 10.348, 14.594], [6.718, 9.174, 16.717], [2.919, 8.011, 14.724], [7.157, 3.081, 12.777]]}, "run_times": ["melt and quench of 2 cells with the learned potential PET-MAD, 64 runs (152 atoms): 2,214 to 6,472 s each on 4 vCPUs (AMD EPYC, Intel Xeon).", "r²SCAN relaxation, 128 runs (152 atoms): 79 to 532 s each on 16 vCPUs (AMD EPYC, Intel Xeon).", "HSE06 single point, 4 runs (152 atoms): 392 to 471 s each on 16 vCPUs (AMD EPYC)."]}